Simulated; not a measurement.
{"formula": "LaNi2Si2", "space_group": "P4/nmm", "property": "optical response and colour of a metal", "method": {"name": "r²SCAN", "program": "dft", "known_error": "In our tests on 21 metals, its reflectance near 633 nm missed the measured one by 4 percentage points in the median, but by 19 to 28 in copper, TiN and AuAl₂, and in an earlier test by 38 in VN."}, "notes": ["The spectrum is that of independent particles, without local fields or spin–orbit coupling. The free electrons' damping isn't calculated, but taken as 0.1 eV. The transitions between bands are smeared by 0.1 eV, and their lifetimes, which would smooth peaks and dips, are left out.", "A reflectance is a flat surface's at normal incidence, and the colour is that of its mirror reflection in daylight. They and ε are means over polarisations. The film is free-standing and has that mean ε, and the sunlight is AM1.5G. The sphere is far smaller than the wavelength, and a value for a range is a mean over photon energy.", "r²SCAN misplaces the f levels of La, so the transitions from or to them are unreliable.", "The lowest plasmon is taken as the first energy at which ε₁ rises through zero with an ε₂ under 2, or under 5 if that zero is sharp. The strongest peak of energy loss can lie far higher. Over 8 eV ε₁ often grazes zero, so the plasmon can be many eV wide, and another zero could have counted. Its energy hasn't been tested against measurement."], "values": {"unscreened_plasma_energy_of_free_electrons_eV": 4.35, "least_unscreened_plasma_energy_over_polarisations_eV": 2.9, "polarisation_of_plasmon_and_onset": "across c", "lowest_plasmon_eV": 15.42, "interband_onset_eV": null, "reflectance_percent": {"450 nm": 40, "550 nm": 44, "633 nm": 45, "650 nm": 46}, "permittivity_at_633_nm": {"ε1": 0.08, "ε2": 13}, "interband_ε2": {"0.5 eV": 61, "0.75 eV": 40, "1 eV": 24, "1.25 eV": 19, "1.5 eV": 13, "2 eV": 12, "3 eV": 11, "5 eV": 10}, "colour_CIELAB": {"L*": 72, "a*": -1, "b*": 3, "C*": 4}, "sunlight_absorbed_by_an_opaque_piece_percent": 44, "daylight_through_a_10_nm_film_percent": 34, "width_of_hyperbolic_range_eV": 0.0, "absorption_of_a_small_sphere_in_water_um2_per_um3": {"400 to 700 nm": 19, "700 to 1350 nm": 8.1}, "mean_interband_ε2_from_800_to_2500_nm": 28}, "structure": {"origin_choice": 2, "cell": {"a": 4.07, "c": 9.712}, "sites": [["La", "2c", 0.25, 0.25, 0.2521], ["Ni", "2a", 0.75, 0.25, 0], ["Ni", "2c", 0.25, 0.25, 0.6212], ["Si", "2b", 0.75, 0.25, 0.5], ["Si", "2c", 0.25, 0.25, 0.8783]], "relaxed_in": "r²SCAN", "starting_structure": "a calculated one from the Alexandria database"}, "ground_state": {"method": "r²SCAN", "program": "dft", "energy_above_hull_meV_per_atom": 0, "magnetic_order": "none"}, "notes_on_the_results": {"notes": ["The free electrons' plasma energy is 4.35 eV (4.9 across c and 2.9 along c). The plasmon is given for light polarised across c, where the crystal conducts best. That polarisation's ε₁ first rises through zero at 1.68 eV, but with an ε₂ of 15 that is too damped to count as a plasmon. The lowest zero that is sharp, or has little loss, is the plasmon at 15.42 eV.", "Up to 8 eV, the mean ε₂ of the transitions between bands has a local peak of 10 at 4.8 eV. For light polarised across c, the ε₂ of the transitions between bands is already over 1 at 0.3 eV, the lowest energy that is looked at, so no onset is given. A clear window, in which it stays under 1 just above the plasmon, is looked for only where the plasmon lies under 5 eV.", "At 633 nm, by axis, ε is −0.14 + 15i across c and 0.53 + 8.1i along c. Depending on the polarisation, it reflects 49% across c and 37% along c, a contrast of 12 points.", "The absorption of a small sphere of it in water has no strong, clear peak between 0.5 and 5 eV, but rises to 45 μm² per μm³ by 5 eV. The sphere's plasmon needs ε₁ near −3.5 and a small ε₂.", "From 2.33 eV to 2.67 eV, ε₁ is negative for one polarisation and positive for another, and that is the widest of several such stretches. But to count as hyperbolic it has to be larger in size than ε₂ in both, and no such range is 0.05 eV wide. Within that stretch it comes nearest at 2.48 eV, where ε is −1.5 + 13i across c and 4.1 + 10i along c."]}, "run_times": {"this_property": ["r²SCAN single point with independent-particle optics (10 atoms, 384 k-points, 192-point k-mesh for the optics, 151 bands, k·p interpolation between the k-points): 2.2 min on 4 vCPUs (Intel Xeon)."]}}